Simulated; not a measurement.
{"formula": "Bi12GeO20", "space_group": "I23", "property": "the elastic constants, and the bulk, shear and Young's moduli", "method": {"name": "small strains, starting from the crystal as relaxed in r²SCAN+D4", "program": "our DFT code", "run_in": "r²SCAN+D4", "as_run": ["Our DFT code strained the relaxed crystal, in r²SCAN+D4."], "in_general": "The cell is strained slightly along each independent direction, its atoms are relaxed, and the elastic constants are read from the stresses, in the ground state's own method and magnetic order. The moduli are Hill's means for a dense polycrystal at 0 K. They say how a perfect crystal gives at first, and nothing of when it yields or breaks. Our DFT code, VASP or ABINIT gives the forces and stresses, and our own scripts fit the constants to them. Outside our DFT code they also relax the atoms, and they correct VASP's stress for its cutoff."}, "notes": ["Our DFT code strained the relaxed crystal, in r²SCAN+D4."], "structure": {"cell": {"a": 10.139}, "sites": [["Bi", "24f", 0.0159, 0.1756, 0.6809], ["Ge", "2a", 0, 0, 0], ["O", "8c", 0.1007, 0.1007, 0.1007], ["O", "8c", 0.3051, 0.3051, 0.3051], ["O", "24f", 0.013, 0.3661, 0.2494]], "relaxed_in": "r²SCAN+D4", "starting_structure": "a measured one from the Crystallography Open Database"}, "values": {"bulk_modulus_in_GPa": 66, "shear_modulus_in_GPa": 35, "Young's_modulus_in_GPa": 90}, "notes_on_the_results": {"notes": ["Elastic constants in GPa (atoms relaxed under strains of about 1%): C₁₁ = 135, C₁₂ = 31.3, C₄₄ = 27.2.", "A polycrystal, by Hill's mean: bulk modulus 66.0 GPa, shear modulus 35.4 GPa, Young's modulus 90.0 GPa, Poisson's ratio 0.27.", "A scan of these strained cells with the program dftd4 found no sharp step in D4."]}, "run_times": {"this_calculation": ["Our DFT code, r²SCAN+D4 relaxation in a fixed cell for the elastic constants, 3 runs (33 atoms, 32 k-points): from 51 s (1 step) to 1.9 min (8 steps) on 16 vCPUs, summing to 4.3 min.", "dftd4, D4 dispersion coefficients under strain (33 atoms): 1 s on 4 vCPUs (AMD EPYC).", "Together these used 69 vCPU-minutes."]}}